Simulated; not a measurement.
{"formula": "CaMgCu2Ga2", "space_group": "P-3m1", "property": "orbital make-up of the electronic states", "method": {"name": "r²SCAN, with Löwdin's projections of the states", "program": "our DFT code", "known_error": "In our tests on 61 crystals, our DFT code and VASP agreed within 0.05 eV on a centre and 1 point on a share nine times in ten, but another choice of orbitals often changes a share by 10 to 60% of itself, and typically moves a centre by 0.1 eV, or by 0.3 for an early metal's d and 0.7 for a metal's p."}, "notes": ["Our DFT code projects the states on free atoms' orbitals, made orthogonal by Löwdin's method, and our own script averages over energy, so counts and shares are approximate.", "A shell's centre is the mean energy of the middle 80% of its filled states, over all its element's atoms, and its marks are the means around their 10% and 90% points. Its count includes its share of the bonds, so a formally empty shell has one too.", "Energies are from the Fermi level, and states are counted down to −12 eV, or −17 for Ga 4s and Ga 4p. A shell may have gaps between its marks, so its centre is a mean and needn't be a level. Weight in a distant band can pull a mark far out, and the centre too.", "Densities of states are of both spins, and are converged to about 5%, except beside narrow peaks and in dips. Those at the Fermi level are averaged over about 0.1 eV, so beside a steep edge they take in its tail.", "The rest of the states lies in shells that aren't named, such as most elements' outer s, or in no orbital, as between the atoms. Most metals' empty p shells aren't projected on, so their neighbours' counts and shares take in part of that weight.", "The empty d shell of Ca is projected on for the shares, and not for the counts.", "The d shell of Ca is wide enough to take in part of the neighbours' states, so its weight at the Fermi level can be too high."], "values": {"filled_shells": {"Cu 3d": {"electrons_per_atom": 9.7, "centre_eV": -3.39, "lower_mark_eV": -4.1, "upper_mark_eV": -2.7}, "Ga 4s": {"electrons_per_atom": 1.5, "centre_eV": -6.41, "lower_mark_eV": -8.7, "upper_mark_eV": -1.9}, "Ga 4p": {"electrons_per_atom": 3.1, "centre_eV": -2.51, "lower_mark_eV": -5.5, "upper_mark_eV": -0.5}}, "states_at_the_fermi_level_per_eV_per_atom": 0.34, "mean_states_per_eV_per_atom_in_ranges_from_the_fermi_level": {"−1.5 to 0 eV": 0.39, "−0.3 to 0 eV": 0.32, "0 to 0.3 eV": 0.36, "0 to 1.5 eV": 0.34}, "shares_at_the_fermi_level_percent": {"Ga 4p": 55, "Ca 3d": 20, "Cu 3d": 8, "Ga 4s": 3, "the rest": 13}, "states_at_the_fermi_level_per_eV_per_atom_of_its_element": {"Ca 3d": 0.41, "Cu 3d": 0.084, "Ga 4s": 0.034, "Ga 4p": 0.57}}, "structure": {"cell": {"a": 4.247, "c": 6.979}, "sites": [["Ca", "1a", 0, 0, 0], ["Mg", "1b", 0, 0, 0.5], ["Cu", "2d", "1/3", "2/3", 0.3208], ["Ga", "2d", "1/3", "2/3", 0.7058]], "relaxed_in": "r²SCAN", "starting_structure": "a calculated one from the Alexandria database"}, "ground_state": {"method": "r²SCAN", "program": "our DFT code", "energy_above_hull_meV_per_atom": 35, "magnetic_order": "none"}, "notes_on_the_results": {"notes": ["Within 1.5 eV of the Fermi level the density of states, per eV and atom and averaged over about 0.1 eV, is highest (0.47) at −1.35 eV. Within 1.5 eV of the Fermi level it is lowest (0.27) at +1.05 eV."]}, "run_times": {"this_property": ["Our DFT code, r²SCAN single point with density of states, 2 runs (6 atoms, 500 k-points, 3,240-point k-mesh for the density of states): 8 to 26 s each on 16 vCPUs.", "Of these, the runs added for the analysis of the shells (methods run: r²SCAN) used 2.1 vCPU-minutes.", "Of these, the runs added for the analysis of the Fermi level (methods run: r²SCAN) used 6.9 vCPU-minutes.", "A calculation may also rest on runs that weren't added for it."]}}